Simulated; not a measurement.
{"formula": "LaCo2Sn2", "space_group": "C2/m", "property": "orbital make-up of the electronic states", "method": {"name": "r²SCAN, with Löwdin's projections of the states", "program": "our DFT code", "known_error": "In our tests on 61 crystals, our DFT code and VASP agreed within 0.05 eV on a centre and 1 point on a share nine times in ten, but another choice of orbitals often changes a share by 10 to 60% of itself, and typically moves a centre by 0.1 eV, or by 0.3 for an early metal's d and 0.7 for a metal's p."}, "notes": ["Our DFT code projects the states on free atoms' orbitals, made orthogonal by Löwdin's method, and our own script averages over energy, so counts and shares are approximate.", "A shell's centre is the mean energy of the middle 80% of its filled states, over all its element's atoms, and its marks are the means around their 10% and 90% points. Its count includes its share of the bonds, so a formally empty shell has one too.", "Energies are from the Fermi level, and states are counted down to −12 eV, or −17 for La 5d, Sn 5s and Sn 5p. A shell may have gaps between its marks, so its centre is a mean and needn't be a level. Weight in a distant band can pull a mark far out, and the centre too.", "Densities of states are of both spins, and are converged to about 5%, except beside narrow peaks and in dips. Those at the Fermi level are averaged over about 0.1 eV, so beside a steep edge they take in its tail.", "The rest of the states lies in shells that aren't named, such as most elements' outer s, or in no orbital, as between the atoms. Most metals' empty p shells aren't projected on, so their neighbours' counts and shares take in part of that weight.", "The d shell of La is wide enough to take in part of the neighbours' states, so its weight in the filled states and at the Fermi level can be too high.", "The f shell of La is empty in the free atom, so its count is mixed in from other states, and its weight in the filled states and at the Fermi level depends much on the projection.", "These states are calculated without spin–orbit coupling, which would split Sn 5p.", "The remaining notes are on the crystal's structure and ground state.", "r²SCAN puts the magnetic metals Cr, Fe and Co too low in energy beside many of their compounds, so one that has been made can seem unstable, most of all where that element is among its competing phases.", "r²SCAN can give a metal moments that are too large, or that the real one lacks, and can choose the wrong order."], "caution": "The crystal's structure or ground state is in some doubt; see the notes after the results.", "structure": {"cell": {"a": 6.33, "b": 6.301, "c": 10.582, "beta": 91.7}, "sites": [["La", "4i", 0.2404, 0, 0.2481], ["Co", "4g", 0, 0.22, 0], ["Co", "4i", 0.2586, 0, 0.6298], ["Sn", "4h", 0, 0.2482, 0.5], ["Sn", "4i", 0.2665, 0, 0.8743]], "relaxed_in": "r²SCAN", "starting_structure": "a calculated one from the Alexandria database"}, "values": {"filled_shells": {"La 5d": {"electrons_per_atom": 2.2, "centre_eV": -2.3, "lower_mark_eV": -6.8, "upper_mark_eV": -0.4}, "La 4f": {"electrons_per_atom": 0.2, "centre_eV": -1.42, "lower_mark_eV": -4.2, "upper_mark_eV": -0.2}, "Co 3d": {"electrons_per_atom": 7.8, "centre_eV": -2.01, "lower_mark_eV": -3.5, "upper_mark_eV": -0.7}, "Sn 5s": {"electrons_per_atom": 1.4, "centre_eV": -7.66, "lower_mark_eV": -9.5, "upper_mark_eV": -3.4}, "Sn 5p": {"electrons_per_atom": 3.0, "centre_eV": -2.78, "lower_mark_eV": -5.6, "upper_mark_eV": -0.8}}, "states_at_the_fermi_level_per_eV_per_atom": 0.52, "mean_states_per_eV_per_atom_in_ranges_from_the_fermi_level": {"−1.5 to 0 eV": 1.11, "−0.3 to 0 eV": 0.59, "0 to 0.3 eV": 0.54, "0 to 1.5 eV": 0.61}, "shares_at_the_fermi_level_percent": {"Co 3d": 46, "La 5d": 21, "Sn 5p": 19, "La 4f": 3, "Sn 5s": 2, "the rest": 9}, "states_at_the_fermi_level_per_eV_per_atom_of_its_element": {"La 5d": 0.54, "La 4f": 0.085, "Co 3d": 0.6, "Sn 5s": 0.028, "Sn 5p": 0.25}}, "ground_state": {"method": "r²SCAN", "program": "our DFT code", "energy_above_hull_meV_per_atom": 136, "magnetic_order": "antiferromagnetic"}, "notes_on_the_results": {"notes": ["Within 1.5 eV of the Fermi level the density of states, per eV and atom and averaged over about 0.1 eV, is highest (1.86) at −1.10 eV. Within 1.5 eV of the Fermi level it is lowest (0.40) at the upper end of that range.", "The remaining notes are on the crystal's structure and ground state.", "The crystal's relaxation began in space group P2_1/m with 10 atoms in the primitive cell, and didn't keep that symmetry.", "Another structure of this formula, one built by analogy with a form of LaCo₂Ge₂, in space group I4/mmm, lies 6 meV per atom below the crystal."]}, "run_times": {"this_property": ["Our DFT code, r²SCAN single point with density of states (20 atoms, 144 k-points, 847-point k-mesh for the density of states, spin-polarised): 6.4 min on 16 vCPUs (Intel Xeon)."]}}